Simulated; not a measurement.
{"formula": "Cr2Se3", "space_group": "P-1", "property": "plasma frequency and Fermi velocity", "method": {"name": "r²SCAN", "program": "The DFT code and BoltzTraP2 26.3.1", "known_error": "In our tests on 28 metals, its plasma frequencies missed the measured ones by 13% in the median and were mostly too high, most of all in the magnets Fe and FeSn, at 1.7 and 2.6 times the measured."}, "notes": ["BoltzTraP2 interpolated the bands from 772 irreducible k-points. The sums over the Fermi surface are at 300 K, without spin–orbit coupling. The plasma frequency is Drude's, unscreened. All electrons are taken to have one mean free path λ, which isn't calculated. Correlations that make electrons heavier are left out.", "These are the figures of the magnetic order that is given, and can change much with that order.", "The remaining notes are on the crystal's structure and ground state.", "Without a U, r²SCAN can turn an insulating sulfide or selenide with moments into a metal, as r²SCAN did GaV₄S₈ in our tests, though most such metals had no gap in HSE06 either.", "r²SCAN can give a metal moments that are too large, or that the real one lacks, and can choose the wrong order.", "r²SCAN's large moments on Cr made several metals' volumes over 5% too large in our tests."], "caution": "Some of these results are doubtful; see the notes after them.", "structure": {"cell": {"a": 6.913, "b": 7.306, "c": 8.624, "alpha": 90.61, "beta": 104, "gamma": 105.01}, "sites": [["Cr", "2i", 0.0106, 0.2593, 0.4823], ["Cr", "2i", 0.3103, 0.0658, 0.8412], ["Cr", "2i", 0.3231, 0.5928, 0.8271], ["Cr", "2i", 0.3294, 0.8269, 0.325], ["Se", "2i", 0.0508, 0.7584, 0.8111], ["Se", "2i", 0.0575, 0.2688, 0.7911], ["Se", "2i", 0.2752, 0.0624, 0.5291], ["Se", "2i", 0.271, 0.5745, 0.5262], ["Se", "2i", 0.3984, 0.0942, 0.1403], ["Se", "2i", 0.4118, 0.6108, 0.1331]], "relaxed_in": "r²SCAN", "starting_structure": "a calculated one from the Alexandria database"}, "values": {"plasma_frequency_eV": 1.01, "rms_fermi_velocity_1e5_m_per_s": 2.28, "resistivity_times_mean_free_path_1e-16_ohm_m2": 118, "lowest_plasma_frequency_eV": 0.72, "highest_plasma_frequency_eV": 1.28, "resistivity_times_mean_free_path_along_best_axis_1e-16_ohm_m2": 78.5, "resistivity_times_mean_free_path_along_worst_axis_1e-16_ohm_m2": 212, "spin_polarisation_of_current_percent": 100}, "ground_state": {"method": "r²SCAN", "program": "dft", "energy_above_hull_meV_per_atom": 12, "magnetic_order": "ferromagnetic"}, "notes_on_the_results": {"notes": ["The plasma frequency is 1.28 eV at 19° from [11−1], 0.96 at 23° from [111] and 0.72 at 22° from [1−10], with a root mean square of 1.01.", "The resistivity times λ is 78.5 × 10⁻¹⁶ Ω m² at 17° from [11−1], 125 at 23° from [111] and 212 at 25° from [1−10], with a harmonic mean of 118.", "The mean plasma frequency is 1.01 eV for the majority spin and 0.01 eV for the minority spin, which add in squares. In these sums the two spins have 0.15 and 0.00 states per eV and atom. With one relaxation time, the current's spin polarisation is 100%, in favour of the majority spin.", "In this method it has few carriers, whose number rests on a slight overlap of the bands, so these figures are only rough.", "The remaining notes are on the crystal's structure and ground state.", "The crystal lies 12 meV per atom above another structure of this formula, a measured one (COD 1527062) in space group R-3."]}, "run_times": {"this_property": ["r²SCAN single point with band energies, 7 runs (20 atoms, 320 k-points, spin-polarised): from 2.8 min (bands at 106 k-points) to 5.4 min (bands at 320 k-points) on 16 vCPUs (Intel Xeon), summing to 27 min.", "BoltzTraP2, band interpolation and Boltzmann transport, 3 runs (20 atoms, 10 bands): from 4 s (272 irreducible k-points) to 7 s (772 irreducible k-points) on 4 vCPUs (Intel Xeon), summing to 16 s.", "Together these used 7.3 vCPU-hours."]}}